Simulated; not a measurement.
{"formula": "Ti4Nb3In", "space_group": "P4/mmm", "property": "magnetic ordering temperature, exchange couplings and magnons", "method": {"name": "r²SCAN linear response, with a classical Monte Carlo", "program": "The DFT code and UppASD 6.0.2"}, "notes": ["The spins are turned slightly, with all the electrons free to relax, and the energy is mapped on E = −Σ J e·e over pairs of unit vectors, so a positive J favours parallel spins.", "The Curie–Weiss temperature is much rougher than an ordering temperature, and can have the wrong sign where couplings compete.", "A coupling's neighbours are the number of such pairs that an atom of its first site has, on average.", "The remaining notes are on the crystal's structure and ground state.", "r²SCAN can give a metal moments that are too large, or that the real one lacks, and can choose the wrong order."], "caution": "Some of these results are doubtful; see the notes after them.", "values": {"neel_temperature_K": 473, "mean_field_temperature_K": 572, "curie_weiss_temperature_K": -282, "model_keeps_the_order": true, "magnon_bandwidth_meV": 298, "fastest_magnon_speed_km_per_s": 92, "mean_spins_with_what_they_induce_μB": {"Ti": 1.11}, "chief_couplings": [{"pair": "Ti–Ti", "distance_Å": 3.17, "neighbours": 1, "spins": "opposed", "J_meV": -15.5}, {"pair": "Ti–Ti", "distance_Å": 3.28, "neighbours": 4, "spins": "opposed", "J_meV": -12.5}, {"pair": "Ti–Ti", "distance_Å": 3.48, "neighbours": 1, "spins": "opposed", "J_meV": -5.9}, {"pair": "Ti–Ti", "distance_Å": 4.56, "neighbours": 4, "spins": "parallel", "J_meV": 5.5}, {"pair": "Ti–Ti", "distance_Å": 4.64, "neighbours": 2, "spins": "parallel", "J_meV": 4.2}, {"pair": "Ti–Ti", "distance_Å": 4.64, "neighbours": 2, "spins": "parallel", "J_meV": 2.1}, {"pair": "Ti–Ti", "distance_Å": 5.79, "neighbours": 2, "spins": "opposed", "J_meV": -20.2}, {"pair": "Ti–Ti", "distance_Å": 5.79, "neighbours": 2, "spins": "opposed", "J_meV": -5.0}]}, "structure": {"cell": {"a": 4.636, "c": 6.643}, "sites": [["Ti", "4i", 0, 0.5, 0.2384], ["Nb", "1a", 0, 0, 0], ["Nb", "1b", 0, 0, 0.5], ["Nb", "1c", 0.5, 0.5, 0], ["In", "1d", 0.5, 0.5, 0.5]], "relaxed_in": "r²SCAN", "starting_structure": "a calculated one from the Alexandria database"}, "ground_state": {"method": "r²SCAN", "program": "dft", "energy_above_hull_meV_per_atom": 37, "magnetic_order": "antiferromagnetic"}, "notes_on_the_results": {"notes": ["The state that began with all its spins parallel has lost its moments, and lies 22 meV per spin above this order in r²SCAN, which is far less than parallel spins do in the model. So its spins don't follow the model, and none of these values can be relied on.", "In this calculation it is a metal.", "All of one atom's couplings add up to: Ti +148 meV. In such a sum each counts as positive where it favours this order. The model fades them out between 12 and 24 Å, and each sum is of the faded ones, though the chief couplings are given whole. In the model, parallel spins lie 110 meV per spin above this order, with the structure held.", "In the model this order is stable against every small turn, so no spiral, canting or other order lies lower.", "Moments this small change their size as they turn, which the model leaves out, so the temperatures may be wrong by a factor of two or more.", "The magnons are from linear spin-wave theory without anisotropy. The higher magnons would be broadened by the electrons' spin flips. The model holds these small moments at a fixed size, so its magnons may be far off.", "The response is on a k-mesh of 864 points, with a smearing of 0.1 eV.", "A metal's distant couplings converge slowly. In our test on 142 metals of up to 16 atoms, by the force theorem, a k-mesh 1.5 times as fine, with the couplings faded out by 36 Å, changed the mean-field temperature by a median 1%. It changed those stiffnesses and magnon speeds that we would give as values by a median 3%, and one in ten by over 14%, and it reversed the order's stability against small turns in 9 of the metals."]}, "run_times": {"this_property": ["r²SCAN single point (8 atoms, 96 k-points, spin-polarised, light settings): 11 s on 4 vCPUs (AMD EPYC).", "r²SCAN single point with exchange couplings (8 atoms, 864 k-points, spin-polarised): 10 min on 16 vCPUs (Intel Xeon).", "UppASD, classical Heisenberg Monte Carlo temperature scan with the model's ground state and spin waves (4 spins and 3,244 couplings per cell, supercells of some thousands of spins): 6.0 min on 4 vCPUs (AMD EPYC).", "Together these used 3.1 vCPU-hours."]}}